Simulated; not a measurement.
{"formula": "Ba3Ag2Sn3", "space_group": "Cmcm", "property": "Mössbauer parameters", "of": {"nucleus": "119Sn"}, "method": {"name": "r²SCAN", "program": "dft", "known_error": "In our tests its isomer shifts missed 27 measured ones by 0.12 mm/s on average, and its splittings were typically a quarter off, and too large for tin(II)."}, "notes": ["The parameters are for atoms at rest. Velocities are for the γ ray of 23.87 keV. The splitting has the sign of eQVzz, for the excited level's tabulated quadrupole moment Q of −132 mb (Stone, IAEA, INDC(NDS)-0833, 2021). A site's number counts its element's sites in the structure's order.", "The isomer shift is against CaSnO₃ or SnO₂, from the density at the nucleus by a straight line that is fitted to the measured shifts of 27 sites. How well it ranks similar crystals hasn't been tested.", "Spin–orbit coupling is left out, which can move the gradients at and beside Sn. In our tests it moved some heavy elements' by next to nothing, and Bi's in Bi₂Se₃ by over half."], "caution": "The crystal's structure or ground state is in some doubt; see the notes after the results.", "structure": {"cell": {"a": 4.938, "b": 12.511, "c": 17.63}, "sites": [["Ba", "4c", 0, 0.0819, 0.25], ["Ba", "8f", 0, 0.3654, 0.1002], ["Ag", "8f", 0, 0.3412, 0.615], ["Sn", "4c", 0, 0.7883, 0.25], ["Sn", "8f", 0, 0.0904, 0.0475]], "relaxed_in": "r²SCAN", "starting_structure": "a guess, made by putting other elements into a known structure and scaling its cell"}, "values": {"sites": {"Sn1": {"isomer_shift_mm_per_s": 1.99, "quadrupole_splitting_mm_per_s": -0.53, "Vzz_1e21_V_per_m2": 6.15, "asymmetry": 0.53, "Vzz_axis": "along a"}, "Sn2": {"isomer_shift_mm_per_s": 2.03, "quadrupole_splitting_mm_per_s": 0.31, "Vzz_1e21_V_per_m2": -3.43, "asymmetry": 0.73, "Vzz_axis": "along a"}}, "mean_isomer_shift_mm_per_s": 2.02}, "ground_state": {"method": "r²SCAN", "program": "dft", "energy_above_hull_meV_per_atom": 52, "magnetic_order": "none"}, "notes_on_the_results": {"notes": ["By Löwdin's projections, Sn1's valence shell holds 1.45 s and 3.23 p electrons, of which the p orbital along the axis of Vzz holds 1.00 electrons, and the two across it 1.11 each on average; Sn2's valence shell holds 1.43 s and 3.03 p electrons, of which the p orbital along the axis of Vzz holds 1.09 electrons, and the two across it 0.97 each on average. These counts move charge from anions to cations, so they compare only between sites with like neighbours, and to about 0.03 electron. In our tests an imbalance of under 0.2 electron followed the gradient poorly. In a few test crystals an s electron was worth about +3.6 mm/s of shift, and a p electron −0.4.", "The remaining notes are on the crystal's structure and ground state.", "The crystal's relaxation moved far from the starting structure."]}, "run_times": {"this_property": ["r²SCAN single point with electric field gradients, 2 runs (16 atoms): 22 s (450 k-points) and 29 s (160 k-points) on 16 vCPUs.", "r²SCAN single point (16 atoms, 160 k-points): 44 s on 16 vCPUs (Intel Xeon).", "Together these used 25 vCPU-minutes."]}}